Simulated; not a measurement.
{"formula": "Y3BiO3", "space_group": "C2/m", "property": "large polarons", "method": {"name": "r²SCAN, by Fröhlich's model and Feynman's solution of it, from the band masses, the Born charges and the vibrations at Γ", "program": "dft", "known_error": "In our tests on six simple semiconductors and halides, the electrons' coupling lay within 20% of the value that follows from measurements in five (listed by Devreese, arXiv:cond-mat/0004497) and was half of it in CuCl (whose measured phonon we took from memory), and holes, edges of d or f bands and compounds of Pb, Bi or Po weren't tested."}, "notes": ["Spin–orbit coupling is left out. Where an edge is made of the levels of Bi, other than s levels, it can change that carrier's mass severalfold, and the other values change with the mass.", "Masses are in electron masses, at the polar phonons' energy from each band edge, and α is the Fröhlich coupling. The model leaves out short-range forces, which can trap a carrier whatever its α.", "Here k is in the reciprocal vectors of the cell that is given."], "caution": "Some of these results are doubtful; see the notes after them.", "values": {"electron_frohlich_coupling": 1.78, "electron_polaron_binding_meV": 79, "electron_polaron_mass_m_e": 2.5, "hole_frohlich_coupling": 1.24, "hole_polaron_binding_meV": 56, "hole_polaron_mass_m_e": 0.43, "mean_longitudinal_polar_phonon_meV": 43}, "structure": {"cell": {"a": 13.114, "b": 3.897, "c": 11.737, "beta": 118.43}, "sites": [["Y", "4i", 0.1221, 0, 0.4403], ["Y", "4i", 0.1291, 0, 0.9038], ["Y", "4i", 0.3459, 0, 0.795], ["Bi", "4i", 0.3815, 0, 0.3197], ["O", "4i", 0.0623, 0, 0.1911], ["O", "4i", 0.3108, 0, 0.5922], ["O", "4i", 0.3374, 0, 0.9857]], "relaxed_in": "r²SCAN", "starting_structure": "a guess, made by putting other elements into another crystal's structure, and relaxing or resizing it with learned potentials"}, "ground_state": {"method": "r²SCAN", "program": "dft", "energy_above_hull_meV_per_atom": 36, "magnetic_order": "none"}, "notes_on_the_results": {"notes": ["ε∞ is 8.96 and ε₀ is 26.1, and 1/ε∞ − 1/ε₀, as a mean over directions, is 0.0765. The longitudinal polar modes that screen most lie between 14 and 69 meV. One mean stands for them only roughly.", "Electrons, at a point near k = (1, 0.33, 0): the conductivity mass is 1.7, and α uses ⟨√m⟩² = 1.5. Summed over the polar modes, α is 1.78, and with a mean phonon of 43 meV the length √(ħ/2mω) is 7.7 Å. The polaron is bound by 78.7 meV, and its mass is 2.5. With the band's anisotropy, the coupling adds to the polaron's mass, to first order, as α = 2.10 would in a round band. By direction and band, the masses run from about 0.77 to 5.9 or more, so one mass stands for them only roughly.", "Holes, at the zone-boundary point k = (0, 0, 0.5): the conductivity mass is 0.29, and α uses ⟨√m⟩² = 0.63. Summed over the polar modes, α is 1.24, and with a mean phonon of 44 meV the length √(ħ/2mω) is 11.7 Å. The polaron is bound by 55.7 meV, and its mass is 0.43. With the band's anisotropy, the coupling adds to the polaron's mass, to first order, as α = 2.07 would in a round band. By direction and band, the masses run from about 0.11 to 9.5 or more, so one mass stands for them only roughly.", "Each band within 0.12 eV of an edge is calculated out to 0.4 Å⁻¹ from it, and interpolated smoothly between the calculated directions. The conductivity mass is from the carriers' mean squared speed in those bands, by Boltzmann's weights. Their kT is set to two fifths of the phonons' energy, so that a parabolic band's current would be carried at that energy.", "For the coupling and the range of masses, a band is taken as a parabola in each direction, which understates α and the polaron's mass where it flattens further out. Where it doesn't reach the phonons' energy, the parabola is fitted where it comes nearest to that, and is rough. In the coupling, a split-off band counts by its Boltzmann factor at 300 K, or is left out if it's over 0.04 eV away and flat in some direction. A polaron's mass is the conductivity mass times the factor that Feynman's whole solution gives for the ellipsoid that best fits its band.", "With so narrow a calculated gap, ε∞ and a light band's mass can be far off, and the polarons' values with them.", "The remaining notes are on the crystal's structure and ground state.", "In r²SCAN, a gap as narrow as this crystal's is often half the real one, or less."]}, "run_times": {"this_property": ["r²SCAN DFPT Γ-point phonons, permittivity and Born charges with their ground state (14 atoms, 108 k-points, 192-point k-mesh for the density and further k-points of its own for the field's response): 4.4 min on 16 vCPUs (AMD EPYC).", "r²SCAN single point with band energies, 2 runs (14 atoms, 108 k-points): 8 s (bands at 105 k-points) and 21 s (bands at 197 k-points) on 16 vCPUs (AMD EPYC).", "r²SCAN single point with band energies, 7 runs (14 atoms, 108 k-points): from 15 s to 47 s (both of those: bands at 10 k-points) on 4 vCPUs, summing to 2.7 min.", "Together these used 90 vCPU-minutes."]}}